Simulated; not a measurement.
{"material": "amorphous SiO₂/largely crystalline HfO₂ with an oxide layer of 75% Y and 25% Gd", "family": "dipole layers between amorphous silica and largely crystalline hafnia", "design": {"dopant": "Y", "codopant": "Gd", "share": 25}, "added_cations_1e14_per_cm2": {"Gd": 1.81, "Y": 5.44}, "method": "Learned potentials made this structure. NEP89 quenched the two films, and PET-MAD relaxed them, and then, with every mass set to 25 u, melted the middle of the stack at 5000 K, held it at 3200 K for 4.5 ps, cooled it to 1400 K in 9 ps and then to 100 K, and relaxed it. r²SCAN in VASP at 420 eV (PAW, Γ point, dipole correction) then relaxed it for up to 12 steps, towards 0.12 eV/Å. Atoms tagged 0 stayed where the potentials put them, and those tagged 2 moved as one body. A threshold shift is the vacuum step of a blank, which is the same stack with a layer of HfO₂, less this stack's. The learned potential is poor for open 4f shells, so it melted Y in place of Gd, and only the DFT relaxation tells the two apart. There Gd is trivalent, with its 4f electrons held in the core, so their levels are left out of the gap. Our DFT code has no PAW file of Eu, Gd or Yb with 4f in the core, so VASP calculated these cells. The undoped ones are our DFT code's.", "check_against_measurements": "This method missed its check: for six elements, differences between mean shifts were 0.32 V off, where 0.25 was allowed and predicting no change gives 0.44. That supports a large change's direction, and not its size. The other quantities are unchecked. Measured with Gd alone, in other stacks: about −0.35 V from a cap of unknown dose, though +0.11 V without the gate's silicon overlayer (Caraveo-Frescas et al., Applied Physics Letters, 2012). Measured with Y alone, in other stacks: −0.14 V for 0.1 nm of its oxide, and −0.22 V for 0.7 nm (Zheng et al., IEEE Transactions on Electron Devices, 2022).", "limits": "There is no silicon channel, gate metal or fixed charge, and the layer was put at the interface by hand. The potentials have no explicit long-range electrostatics. PET-MAD's energies favour large dipoles more than r²SCAN's do, so it probably exaggerates differences between layers. The slab's free faces can set its gap. The melt's height is fixed by an assumed volume for each oxide, which the added thickness mostly repeats.", "note": "This is one small glass. Its step scatters from glass to glass by 0.6 to 1.2 V, depending on the layer, so only the mean of many is a prediction. A state's shares are of its weight inside VASP's PAW spheres, and another division would give other shares.", "zero_of_the_shifts": "The blank only adds HfO₂ to HfO₂, which should shift nothing, yet its vacuum step lies 0.26 ± 0.05 V from that of the stack with no layer, for an unknown cause. So the zero of these shifts is unsure by about that much, and those from the blank were mostly more negative than the measured ones.", "threshold_shift_of_all_cells_V": {"mean": -0.417, "standard_error": 0.066, "cells": 128, "mean_from_the_stack_with_no_layer": -0.152}, "r2SCAN": {"vacuum_step_hafnia_less_silica_eV": -0.099, "slab_gap_eV": 3.987, "highest_filled_state_shares": {"O": 0.95, "Si": 0.0, "Hf": 0.05, "Y": 0.0, "Gd": 0.0}, "lowest_empty_state_shares": {"O": 0.31, "Si": 0.12, "Hf": 0.12, "Y": 0.32, "Gd": 0.13}, "threshold_shift_V": -1.178, "largest_force_left_eV_per_angstrom": 0.096, "dopants": {"Gd": {"effective_coordination_number": 5.3, "oxygen_bond_angstrom": 2.293, "share_of_its_oxygens_on_Si": 0.45, "share_of_its_oxygens_on_Hf": 0.73}, "Y": {"effective_coordination_number": 5.45, "oxygen_bond_angstrom": 2.263, "share_of_its_oxygens_on_Si": 0.45, "share_of_its_oxygens_on_Hf": 0.61}}, "Si_O_Si_bridges": 41, "oxygens_on_one_Si": 14, "O_O_bonds": 0}, "structure_from_the_learned_potentials": {"cell_angstrom": [10.5, 10.5, 29.0], "elements": "O O O O O O Si O Si Si Si O O O O O Si Si Si O O O O O O Si Si Si O O O Si O O O O Si O O O O Si O O O O Si Si O O Si Si O O Si O O O O O Si Si Si Si O O O Si O O O Si O O Hf O O Hf Hf Hf O O O Hf O O O O Hf O O O Hf O O Hf O O O O Hf O Hf O O Hf O O O O O O Hf Hf Hf O Hf Hf O O O Hf Hf O Hf O O O Hf O Hf O O O O O O O O Hf Hf O O Hf O Y O O Y O O O Gd Y O O O Gd Y O O O Y Y", "tags": "01000110010010111010110110011101111010000110111101110000110000011010101022221112112112212212212122211122122221112211111112221112121121212122221111111111111111111111", "positions_angstrom": [[2.609, 7.785, 8.121], [5.845, 5.554, 12.037], [5.663, 5.964, 8.338], [4.306, 8.141, 6.173], [8.296, 1.01, 6.009], [6.447, 8.086, 11.94], [10.019, 3.162, 11.858], [8.242, 5.737, 7.333], [5.286, 4.387, 8.272], [2.088, 4.469, 12.72], [10.488, 8.053, 6.287], [6.395, 3.799, 7.262], [1.737, 5.998, 12.292], [2.153, 3.563, 5.553], [5.076, 4.07, 9.909], [1.555, 9.87, 8.678], [6.323, 6.807, 12.998], [8.825, 5.439, 5.846], [1.31, 8.278, 8.846], [3.838, 4.085, 7.61], [4.665, 1.138, 9.964], [5.786, 2.964, 14.692], [0.274, 1.742, 5.843], [8.632, 9.329, 11.341], [3.554, 2.271, 15.727], [6.728, 1.001, 6.34], [0.624, 3.317, 6.087], [4.676, 1.765, 14.573], [7.607, 7.298, 9.635], [9.246, 1.7, 11.763], [6.477, 1.127, 7.968], [5.659, 0.264, 9.094], [1.296, 7.646, 10.318], [6.649, 9.878, 10.014], [8.868, 3.308, 17.266], [6.797, 8.0, 7.357], [0.918, 3.492, 9.233], [1.538, 8.068, 5.769], [9.853, 0.628, 8.037], [2.889, 5.972, 6.098], [6.051, 10.086, 5.916], [2.456, 7.151, 11.339], [1.365, 1.862, 9.336], [4.785, 4.361, 5.193], [3.638, 4.172, 12.112], [2.237, 4.083, 9.869], [4.609, 5.123, 11.112], [0.526, 0.486, 9.149], [9.567, 6.902, 5.549], [10.133, 3.652, 10.262], [9.564, 0.091, 11.768], [7.353, 8.583, 10.663], [9.976, 4.324, 5.517], [4.895, 9.647, 8.237], [7.15, 6.618, 8.15], [6.222, 2.207, 5.356], [5.089, 7.312, 13.973], [3.733, 6.384, 10.636], [7.487, 4.775, 5.084], [0.604, 3.731, 7.641], [3.409, 4.463, 6.076], [5.507, 8.925, 6.919], [6.265, 3.812, 5.642], [9.318, 10.113, 14.715], [2.997, 8.337, 12.24], [0.049, 7.833, 7.938], [9.427, 4.019, 13.043], [2.859, 7.511, 6.537], [2.442, 7.098, 16.876], [9.984, 9.557, 5.938], [0.219, 0.001, 10.648], [9.77, 0.587, 6.43], [8.853, 3.592, 21.902], [1.86, 8.844, 21.909], [7.104, 10.257, 22.388], [3.604, 1.198, 23.916], [1.812, 2.426, 17.878], [5.357, 9.258, 19.745], [1.676, 9.048, 19.716], [5.355, 2.344, 23.49], [2.086, 7.103, 19.505], [10.166, 8.879, 15.412], [3.609, 8.889, 23.868], [5.654, 4.031, 16.412], [2.214, 4.622, 14.316], [1.857, 6.122, 22.1], [7.106, 6.448, 23.912], [3.929, 5.051, 16.22], [7.105, 5.007, 22.386], [1.856, 3.594, 21.905], [0.061, 10.155, 20.288], [5.358, 3.59, 21.903], [3.605, 10.256, 22.391], [6.955, 4.977, 20.164], [8.855, 8.841, 21.906], [5.568, 3.345, 19.709], [0.107, 6.448, 23.914], [5.354, 0.87, 22.102], [7.106, 1.199, 23.912], [1.232, 3.145, 12.239], [2.189, 3.68, 16.227], [7.325, 2.28, 19.856], [8.854, 2.345, 23.487], [3.607, 3.639, 23.862], [3.743, 2.35, 19.677], [1.858, 7.593, 23.492], [1.856, 0.871, 22.101], [0.105, 1.199, 23.914], [3.607, 6.446, 23.912], [3.563, 9.948, 20.305], [0.349, 4.855, 20.077], [3.472, 4.861, 20.142], [0.106, 10.258, 22.39], [3.606, 5.007, 22.386], [0.341, 6.364, 18.185], [10.217, 2.17, 19.361], [3.526, 6.158, 18.446], [10.226, 1.74, 17.176], [2.579, 9.698, 18.06], [4.018, 1.339, 13.133], [7.137, 10.038, 20.286], [5.356, 7.594, 23.488], [1.856, 2.344, 23.49], [0.105, 8.89, 23.865], [6.931, 6.378, 18.357], [7.223, 8.098, 17.311], [10.159, 5.997, 16.261], [8.856, 0.868, 22.1], [1.939, 3.505, 19.703], [5.354, 8.842, 21.903], [1.465, 9.085, 16.455], [7.16, 5.407, 16.501], [5.356, 6.119, 22.097], [1.065, 0.471, 16.35], [7.103, 8.89, 23.862], [5.412, 10.283, 18.093], [7.106, 3.641, 23.864], [7.625, 6.444, 13.846], [0.103, 3.641, 23.861], [0.105, 5.009, 22.387], [8.856, 7.594, 23.491], [8.856, 6.12, 22.1], [8.786, 0.355, 17.934], [8.784, 0.728, 19.83], [5.58, 2.536, 17.691], [8.432, 7.404, 15.623], [10.031, 10.293, 13.271], [8.894, 6.136, 18.702], [3.677, 1.097, 17.809], [9.016, 1.002, 15.494], [0.427, 3.103, 15.67], [5.326, 4.972, 18.308], [7.027, 10.395, 16.624], [3.203, 2.294, 10.859], [5.151, 7.396, 19.043], [2.837, 8.876, 14.952], [0.326, 8.343, 18.134], [3.151, 6.689, 14.847], [8.872, 3.954, 19.508], [1.898, 4.839, 17.99], [7.833, 9.392, 14.746], [5.256, 0.356, 15.176], [4.301, 9.491, 13.508], [9.148, 4.226, 15.276]]}, "structure_after_r2SCAN": {"cell_angstrom": [10.5, 10.5, 29.0], "elements": "O O O O O O Si O Si Si Si O O O O O Si Si Si O O O O O O Si Si Si O O O Si O O O O Si O O O O Si O O O O Si Si O O Si Si O O Si O O O O O Si Si Si Si O O O Si O O O Si O O Hf O O Hf Hf Hf O O O Hf O O O O Hf O O O Hf O O Hf O O O O Hf O Hf O O Hf O O O O O O Hf Hf Hf O Hf Hf O O O Hf Hf O Hf O O O Hf O Hf O O O O O O O O Hf Hf O O Hf O Y O O Y O O O Gd Y O O O Gd Y O O O Y Y", "tags": "01000110010010111010110110011101111010000110111101110000110000011010101022221112112112212212212122211122122221112211111112221112121121212122221111111111111111111111", "positions_angstrom": [[2.609, 7.785, 8.121], [5.792, 5.54, 11.99], [5.663, 5.964, 8.338], [4.306, 8.141, 6.173], [8.296, 1.01, 6.009], [6.598, 8.025, 11.924], [9.924, 3.097, 11.711], [8.242, 5.737, 7.333], [5.286, 4.387, 8.272], [1.953, 4.438, 12.548], [10.488, 8.053, 6.287], [6.395, 3.799, 7.262], [1.598, 5.955, 12.103], [2.153, 3.563, 5.553], [5.062, 4.049, 9.89], [1.567, 9.898, 8.557], [6.361, 6.749, 12.96], [8.825, 5.439, 5.846], [1.312, 8.321, 8.811], [3.838, 4.085, 7.61], [4.681, 1.137, 9.945], [5.593, 3.03, 14.394], [0.274, 1.742, 5.843], [8.764, 9.288, 11.053], [3.348, 2.261, 15.409], [6.728, 1.001, 6.34], [0.624, 3.317, 6.087], [4.519, 1.809, 14.312], [7.641, 7.253, 9.601], [9.179, 1.628, 11.592], [6.477, 1.127, 7.968], [5.674, 0.251, 9.099], [1.287, 7.759, 10.298], [6.614, 9.827, 10.033], [8.67, 3.179, 16.981], [6.797, 8.0, 7.357], [0.925, 3.496, 9.208], [1.538, 8.068, 5.769], [9.853, 0.628, 8.037], [2.889, 5.972, 6.098], [6.051, 10.086, 5.916], [2.413, 7.114, 11.263], [1.431, 1.886, 9.235], [4.785, 4.361, 5.193], [3.558, 4.172, 12.066], [2.197, 4.122, 9.893], [4.556, 5.1, 11.074], [0.581, 0.52, 9.096], [9.567, 6.902, 5.549], [10.074, 3.593, 10.132], [9.6, 0.051, 11.625], [7.404, 8.542, 10.606], [9.976, 4.324, 5.517], [4.895, 9.647, 8.237], [7.15, 6.618, 8.15], [6.222, 2.207, 5.356], [5.144, 7.303, 13.921], [3.69, 6.357, 10.555], [7.487, 4.775, 5.084], [0.604, 3.731, 7.641], [3.409, 4.463, 6.076], [5.507, 8.925, 6.919], [6.265, 3.812, 5.642], [9.161, 10.005, 14.543], [2.998, 8.187, 12.271], [0.049, 7.833, 7.938], [9.266, 3.984, 12.825], [2.859, 7.511, 6.537], [2.273, 7.018, 16.616], [9.984, 9.557, 5.938], [0.374, 0.066, 10.626], [9.77, 0.587, 6.43], [8.659, 3.404, 21.572], [1.666, 8.655, 21.579], [6.909, 10.069, 22.058], [3.409, 1.009, 23.586], [1.609, 2.324, 17.56], [5.17, 9.099, 19.433], [1.489, 8.904, 19.436], [5.161, 2.156, 23.16], [1.902, 6.964, 19.207], [10.009, 8.756, 15.213], [3.414, 8.7, 23.538], [5.488, 3.974, 16.191], [2.012, 4.622, 14.137], [1.662, 5.934, 21.77], [6.912, 6.26, 23.582], [3.764, 4.983, 16.023], [6.911, 4.819, 22.056], [1.662, 3.406, 21.575], [-0.126, 10.006, 19.983], [5.164, 3.402, 21.574], [3.41, 10.068, 22.061], [6.772, 4.804, 19.876], [8.661, 8.653, 21.576], [5.389, 3.16, 19.412], [-0.088, 6.26, 23.584], [5.16, 0.682, 21.772], [6.911, 1.01, 23.582], [1.12, 3.082, 12.121], [1.962, 3.634, 15.964], [7.137, 2.121, 19.529], [8.66, 2.157, 23.157], [3.412, 3.451, 23.532], [3.561, 2.216, 19.317], [1.663, 7.404, 23.162], [1.661, 0.683, 21.771], [-0.09, 1.011, 23.584], [3.413, 6.258, 23.582], [3.381, 9.737, 20.005], [0.159, 4.703, 19.774], [3.258, 4.699, 19.846], [-0.089, 10.07, 22.06], [3.411, 4.819, 22.056], [0.167, 6.231, 17.973], [10.044, 2.033, 19.066], [3.34, 6.007, 18.181], [10.061, 1.644, 16.872], [2.303, 9.683, 17.81], [3.897, 1.322, 12.875], [6.946, 9.908, 19.951], [5.162, 7.406, 23.158], [1.661, 2.156, 23.16], [-0.09, 8.701, 23.535], [6.729, 6.24, 18.18], [7.016, 8.013, 17.232], [10.019, 5.874, 16.06], [8.661, 0.68, 21.77], [1.738, 3.353, 19.4], [5.159, 8.654, 21.573], [1.306, 8.996, 16.217], [6.977, 5.329, 16.333], [5.162, 5.931, 21.767], [0.864, 0.372, 16.005], [6.909, 8.702, 23.532], [5.121, 10.122, 17.79], [6.911, 3.453, 23.534], [7.631, 6.27, 13.802], [-0.092, 3.452, 23.531], [-0.089, 4.82, 22.057], [8.662, 7.406, 23.161], [8.662, 5.932, 21.77], [8.683, 0.209, 17.651], [8.625, 0.578, 19.538], [5.446, 2.389, 17.354], [8.31, 7.336, 15.609], [9.938, 10.196, 13.134], [8.705, 6.02, 18.435], [3.476, 0.998, 17.441], [8.824, 0.927, 15.241], [0.226, 3.035, 15.391], [5.135, 4.802, 18.08], [6.84, 10.369, 16.455], [3.199, 2.229, 10.852], [4.918, 7.231, 18.783], [2.837, 8.897, 14.855], [0.146, 8.202, 17.859], [3.079, 6.665, 14.616], [8.684, 3.799, 19.197], [1.702, 4.725, 17.725], [7.672, 9.274, 14.592], [5.142, 0.429, 14.935], [4.314, 9.452, 13.427], [8.94, 4.205, 15.017]]}, "run_times": ["melt and quench of 2 cells with the learned potential PET-MAD, 64 runs (164 atoms): 2,762 to 4,802 s each on 4 vCPUs (AMD EPYC, Intel Xeon).", "r²SCAN relaxation in VASP, 128 runs (164 atoms): 996 to 7,577 s each on 16 vCPUs (AMD EPYC, Intel Xeon).", "HSE06 single point in VASP, 4 runs (164 atoms): 1,537 to 2,194 s each on 16 vCPUs (AMD EPYC, Intel Xeon)."]}